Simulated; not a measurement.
{"film": "Rh", "face": "Rh(211)", "precursor": "Rh(EtCp)(chd)", "co_reactants": ["H2O"], "abbreviations": {"EtCpH": "1-ethylcyclopentadiene, C7H10", "EtCp": "ethylcyclopentadienyl, C7H9", "chd": "1,3-cyclohexadiene, C6H8", "C6H6": "benzene, C6H6"}, "about": "A calculated cycle of thermal atomic layer deposition (ALD), in growth on one face of the film itself, so it says nothing of nucleation on another material. Its values are calculated, and use a measurement only where they say so. The precursor and the process may never have been tried, and volatility wasn't calculated. * marks an adsorbed species, (g) a gas and (s) a solid. Formulas show which atoms are joined, and no multiple bonds.", "caveat": "In rev-vdW-DF2's tests of this slab with Cl, CO and an adatom, a finer k-mesh than the energies' moved an energy of adsorption by up to 0.02 eV (1.3%), a wider cell (where the site was the same) by 0.006 eV (0.4%), and more held layers by 0.03 eV (1.7%), where the percentages are of those energies' mean size. The clean slab has no moment in rev-vdW-DF2, but r²SCAN+rVV10 has a magnetic state that is 2 meV an atom lower, which isn't used.", "series": ["Thermal ALD on Rh(211) with H2O, in which the metal's precursor changes", "Thermal ALD on Rh(211) from Rh(EtCp)(chd), in which the co-reactant changes", "Thermal ALD from Rh(EtCp)(chd) and H2O, in which the film or its face changes"], "conditions": "Rh(EtCp)(chd) at 10 Pa for 2 s, then H2O at 100 Pa for 10 s, each followed by 5 s in vacuum.", "method": {"slab": "The slab was cut from the crystal at rev-vdW-DF2's lattice (a = 3.811 Å), and is 8.4 Å thick, with its lowest 50% of atoms held. It has (111) terraces three atoms wide, between (100) steps.", "dft": "Plane-wave PAW DFT in our DFT code. Each adsorbed fragment and each step was calculated alone on a slab about 11 to 14 Å wide. Learned potentials proposed poses and paths, and rev-vdW-DF2 gave the structures and the adsorbates' harmonic vibrations. r²SCAN+rVV10, optB88-vdW and RPBE are single points on those. optB88-vdW is close kin to rev-vdW-DF2, so their agreement shows little. RPBE has no dispersion, and can leave a molecule unbound on those structures, which acts as a false barrier to its landing, so its kinetics means little for bulky precursors.", "network": "The steps were listed by rule: the loss of each ligand, the scissions of small fragments, chosen transfers of H and of ligands, and the ways to volatile products. A step outside that list may be faster. A metal complex or silane that any of our cycles doses is taken only in the pose in which it lands, even where a step makes it on the face. Some have a form that is lower by 0.2 to about 2 eV, so such a step can be far too slow. A larger ligand breaks down only by the one or two routes that a rough search with the learned potential PET-MAD found easiest, and takes H in one order. That choice matters: for one Ru precursor, adding other cycles' carbon fragments cut the growth 7 to 600 times, and the precursor's own deposition thousands of times.", "rates": "Harmonic transition-state theory, on the adsorbates' own modes less a saddle's lowest, with those under 50 cm⁻¹ raised to that, and ideal gases with their full entropy. There's no tunnelling, and equivalent paths count once. Diffusion and a molecule's landing in its adsorbed state are assumed to have no barrier. An atom joins or leaves a solid, with no barrier, as a bare adatom. On a flat face a lone one usually lies well above the solid, so the last ligand may leave more easily at a real step or island. A metal atom can also do so with one of the face's O, as at a kink, and in a further run with one halogen. Either can give etching, which may or may not be real. Where DFT's layers of a compound film's own elements, or of Al or Zn, gather into islands, atoms also pass straight between those and the solids, which can speed etching as well as growth, though a step's values are a lone adatom's. Other atoms first have to leave theirs.", "simulation": "Our own mean-field rate equations, with 15 sites a nm² and nothing fitted to measurements, ran from the clean face for up to 100 cycles. Residues can go on building up for thousands, so even a growth that isn't marked as still changing may later fall, or stop. By-products never return, one with a metal, Si or B but no C or H leaves no faster than its vapour pressure in that functional allows (where it isn't also a reactant, and the calculated solids and 100 Pa of O2 can make it up; RPBE's is often many powers of ten above the others', and can give false etching), and the face keeps its structure. In a cycle, residues stay on top and block the face, and a solid that their chemical potentials favour is only noted. The precursor was also run by itself, on the steps that all its cycles on this face share, and once more with its metal's carbides, nitrides, oxides and phosphides free to grow and one atomic layer of the film within reach. Any carbon of its own can also become graphite, with no barrier, in a third such run, and in no other. In those three its own O, and its N except on a nitride, are crowded as its other fragments are. No other solid has a surface of its own, so the model can miss the growth of an oxide that ends a real window. The cycles ended sooner only where they repeated exactly, or were very slow to integrate. Any others are marked as still changing if their deposit varied by over 5% plus 0.005 atoms a nm² in the last 30, unless they swing. A swing's mean can depend on the time steps. Bare foreign adatoms that are under 1e-20 a site name no solid, unless the face also holds islands of them, or bare carbon chains.", "crowding": "A fragment's binding weakens as in DFT's layers of it, or of one with the same two or more atoms other than H, and steeply beyond the densest, which a small cell can make too sharp for a large ligand. Any other, and NH3, is raised by the layer's spreading pressure times its van der Waals footprint, and if it's volatile by at most its binding. Any attraction in DFT's layers is left out, unless single atoms gather into islands. A gas with a calculated vapour pressure counts as volatile above 1e-4 Pa, a sharp switch that can itself start or stop the growth. Only this cycle's own layers lend their curves, so another cycle on this face may crowd the same fragment differently. A molecule that may lie on top of the layer takes almost no room, so one that evaporates slowly can pile up past a layer. A metal complex's saddle is raised as its reactants are, and any other by the mean of its two sides. There are no hydrogen bonds between unlike species, so NH3 and H2O are hindered too much. In 5678 of our rev-vdW-DF2 calculations of a fragment or a saddle in a layer of another, made after this rule was chosen, the mean rise was 0.52 eV, and 0.80 eV by this rule, whose mean error was 0.50 eV (77% of the rises' mean size). 40% of those layers were of O, CO, Cl or F, and 75% on pure metals. A full layer can jam, since a step's products need their whole size in it, which can give a false lack of growth. Growth can be very sensitive to those sizes: making one residue 7% smaller cut one cycle's a hundredfold, and giving fragments that differ only in H their own sizes, in place of one, moved some onsets by over 200 K, in several functionals alike. The model also assumes that H crowds only H, that bare metal atoms crowd only each other, that a co-reactant's own O, N, halogen, Si, B, Al or Zn species crowd only each other (but for O beside a halide or oxide precursor), and that all the rest crowd each other. In DFT's layers those groups do crowd each other. The assumption stands in for a real layer's defects and for reactions on top of it, so the groups' amounts can add up to more than a real face holds. One further run has a single group. Where a layer was calculated in two cells, and its lone fragment binds more strongly in the wider one than in the narrower, that gain is left out, as is any smaller repulsion."}, "checks_against_measurements": ["This model missed our pass mark against published processes (70% of each outcome right, and temperatures within 50 K, better than guessing their median and 75% in order). So did an earlier version, whose cases guided its changes. It ran at its own doses, on flat faces, and is fitted to no case, but wasn't built blind to any. Growth counted, self-limited or not, at any temperature that the paper tried, unless one foreign solid stayed favoured. The figures are rev-vdW-DF2's. Its new cases are too few for a pass. Of 6 processes that grew the metal, it grew it in 3, but all of those are just old cases with one more dose. In 6 that grew an oxide or a nitride, it grew no metal, but nothing else either. For 7 precursors, its temperatures of decomposition were a mean 219 K from the published ones (42% of the absolute temperature; +162 K with its sign), or 120 K (23%; +40 K) if their carbon can become graphite, against 85 K for guessing their median. Many of the published ones are only upper bounds, and one is disputed. On the old cases, which are no test of the changes, it grew the metal in 19 of the 24 that did (RPBE in 4, and rev-vdW-DF2 in 2 if every adsorbate crowds every other), and wrongly in 3 of the 11 that didn't. It was off by 78 K (16%; +58 K) in 18 lowest reported temperatures of growth, against 47 K for guessing, and by 267 K (50%; +255 K) in 8 of decomposition, or 126 K (24%; +37 K) with graphite, against 86 K. Temperatures outside 50 to 650 °C count as those ends, and without graphite 9 of the 15 precursors didn't decompose below 650 °C. Most of the processes that grew the metal burn the ligands of Ru, Rh or Ir, and none confirms the model's growth from a chloride, or of a silicide or an aluminide.", "Against the tabulated enthalpies of 26 whole reactions of 12 precursors (halides, carbonyls and RuO₄), for each molecule of precursor, the mean absolute error was 1.57 eV (47% of the mean size) in rev-vdW-DF2, 1.59 (47%) in r²SCAN+rVV10, 1.94 (57%) in optB88-vdW and 1.76 (52%) in RPBE. Every one was too far uphill in every method, so the methods' spread doesn't show this error. VASP repeated three of them in all but RPBE, and was a further 0.05 to 0.36 eV uphill (2% to 13% of the error). In rev-vdW-DF2, 93 differences between them of over 0.3 eV (5.1 on average) were 15% off, and 95% had the right sign. So rev-vdW-DF2 missed our pass mark (0.5 eV and 15%). For 3 that burn two precursors' ligands, the mean absolute error was 5.53 eV (8.9% of the mean size) in rev-vdW-DF2, 4.46 (7.1%) in r²SCAN+rVV10, 5.67 (9.1%) in optB88-vdW and 4.88 (7.8%) in RPBE. So rev-vdW-DF2 missed our pass mark (the same).", "Against 15 barriers of small molecules on Ru, Rh, Ir and NiAl, derived from measurements (three are those of functionals that match molecular beams, one of them RPBE), the mean absolute error was 0.41 eV (46% of the mean size) in rev-vdW-DF2, 0.50 (55%) in r²SCAN+rVV10, 0.35 (39%) in optB88-vdW and 0.16 (18%) in RPBE. On average rev-vdW-DF2 put the 7 from the gas 0.56 eV (77%) too low, the 5 splittings on the surface 0.29 eV (31%) too low and the 3 recombinations 0.28 eV (22%) too high. In rev-vdW-DF2, 29 differences between them of over 0.2 eV (0.87 on average) were 58% off, and 86% had the right sign. So rev-vdW-DF2 missed our pass mark (0.2 eV and 25%, with differences under 50% off and 85% right in sign). RPBE met it. Trends between faces are barely tested. No measured case had a halogen, a precursor or a large ligand, or was on Mo or a silicide.", "Against 9 binding energies of H, O and small molecules on Ru, Rh and Ir, derived from measurements, the mean absolute error was 0.33 eV (29% of the mean size) in rev-vdW-DF2, 0.49 (43%) in r²SCAN+rVV10, 0.33 (29%) in optB88-vdW and 0.29 (25%) in RPBE. In rev-vdW-DF2, all of them were too strong. RPBE's error is mostly that of NH₃ and two alkanes, which it binds too weakly or not at all. In rev-vdW-DF2, 7 differences between them of over 0.2 eV (0.61 on average) were 25% off, and 100% had the right sign. So rev-vdW-DF2 missed our pass mark (0.2 eV and 25%, with differences under 50% off and 85% right in sign). Trends between faces are barely tested. No measured case had a halogen, a precursor or a large ligand, or was on Mo or a compound."], "this_network": {"fragments": 91, "steps": {"with a saddle": 120, "with no saddle on their lowest proposed path": 1, "with an estimated top": 1}, "layers": 12}, "how_steps_are_given": "Each functional's list is the reaction energy and the barrier (electronic, in eV), and log10 of the rate constant per second at 200, 300 and 400 °C. All are for the bare face, and count from reactants that lie apart, so crowding changes them. A rate is the constant times each reactant's coverage, and a landing's is for one site at its dose's pressure. The bonds and the prefactor are rev-vdW-DF2's, and the prefactor goes with the electronic barrier at 300 °C. The lists of fastest steps rank only scissions, chosen transfers and desorption, and not additions or most other reverse steps, which may be faster.", "cycle": {"simulation": "rev-vdW-DF2's at 325 °C", "outcome": "self-limited growth", "its last cycle's balance for each Rh atom, to two figures, without traces but with side reactions, which an endless supply of gas can make huge": "Rh(EtCp)(chd)(g) + 22 H2O(g) → Rh(s) + 0.29 C6H6(g) + 10 CO2(g) + 0.58 CO(g) + 29 H2(g)", "route": "One closed route along that cycle's net flows, for one unit of Rh. Others run beside it, so its net reaction needn't be the balance.", "net": {"reaction": "Rh(EtCp)(chd)(g) + 26 H2O(g) → Rh(s) + 13 CO2(g) + 69/2 H2(g)", "electronic energy, and free energy at 200, 300 and 400 °C with each gas at 1 bar, in eV": {"rev-vdW-DF2": [12.07, -4.52, -6.7, -8.98], "r²SCAN+rVV10": [14.82, -1.76, -3.95, -6.23], "optB88-vdW": [10.61, -5.97, -8.16, -10.44], "RPBE": [10.79, -5.79, -7.98, -10.26]}, "agreement": "The functionals agree on the sign at 300 °C, where they differ by up to 4.21 eV, or 63% of its mean size.", "by_other_methods": {"about": "Enthalpy at 298 K, partly from measurement. The gases and the solid's free atoms are in each method, in Gaussians, with rev-vdW-DF2's vibrations. The atoms condense by their elements' measured enthalpies of sublimation (CRC Handbook, 2000), and a compound forms from its elements in rev-vdW-DF2. It has no spin–orbit coupling, whose lowering of a heavy atom would put deposition further downhill. No rate or simulation uses it. Against the tabulated enthalpies of 12 reductions of gaseous halides and oxides by H₂, the mean absolute error was 0.46 eV (20% of the mean size) in ωB97M-V, 0.55 (23%) in ωB97M(2) and 0.35 (15%) in CCSD(T). So ωB97M-V missed our pass mark (0.5 eV and 15%). On the 26 reactions by which the slabs' methods were checked, the mean absolute error was 0.72 eV (21% of the mean size) in ωB97M-V, 0.85 (25%) in ωB97M(2) and 0.32 (9.4%) in CCSD(T). On the 3 that burn ligands, the mean absolute error was 1.68 eV (2.7% of the mean size) in ωB97M-V, 1.68 (2.7%) in ωB97M(2) and 0.32 (2.1%) in CCSD(T) (on the 1 that gave a value). No scored case had Rh or Ir.", "enthalpy_at_25_°C_eV": {"CCSD(T)": 11.09, "ωB97M-V": 10.65, "ωB97M(2)": 10.37}}}, "doses": [{"dose": "Rh(EtCp)(chd)", "sum": "Rh(EtCp)(chd)(g) → Rh(s) + CCHCHCHC* + CCHCHCC* + CCHC* + 11/2 H2(g)", "steps": [{"step": "Rh(EtCp)(chd)(g) → Rh(EtCp)(chd)*", "rev-vdW-DF2": [-3.63, 0.0, 3.7, 3.6, 3.6], "r²SCAN+rVV10": [-4.24, 0.0, 3.7, 3.6, 3.6], "optB88-vdW": [-3.56, 0.0, 3.7, 3.6, 3.6], "RPBE": [-0.45, 0.0, 3.6, 2.6, 2.0]}, {"step": "Rh(EtCp)(chd)* → Rh(EtCp)* + chd*", "note": "Its top is the highest of several saddles.", "rev-vdW-DF2": [-1.78, 0.13, 12.4, 12.6, 12.8], "r²SCAN+rVV10": [-1.86, 0.15, 12.2, 12.5, 12.7], "optB88-vdW": [-1.83, 0.06, 13.0, 13.1, 13.1], "RPBE": [-2.2, 0.04, 13.0, 13.1, 13.1], "bonds_at_the_saddle": "Rh–C 2.62 Å", "log10_prefactor": 13.8}, {"step": "Rh(EtCp)* → Rh(cyclo[C(CHCH3)CHCHCHCH])* + H*", "rev-vdW-DF2": [-0.35, 0.57, 8.2, 9.1, 9.7], "r²SCAN+rVV10": [-0.44, 0.57, 8.2, 9.0, 9.6], "optB88-vdW": [-0.27, 0.65, 7.4, 8.3, 9.1], "RPBE": [-0.13, 0.58, 8.1, 8.9, 9.6], "bonds_at_the_saddle": "C–H 1.43 Å", "log10_prefactor": 14.0}, {"step": "Rh(cyclo[C(CHCH3)CHCHCHCH])* → Rh* + cyclo[C(CHCH3)CHCHCHCH]*", "rev-vdW-DF2": [0.1, 0.47, 8.1, 9.0, 9.6], "r²SCAN+rVV10": [0.11, 0.48, 8.1, 8.9, 9.5], "optB88-vdW": [0.07, 0.46, 8.3, 9.1, 9.7], "RPBE": [0.23, 0.53, 7.5, 8.5, 9.1], "bonds_at_the_saddle": "Rh–C 2.89 Å", "log10_prefactor": 13.2}, {"step": "cyclo[C(CHCH3)CHCHCHCH]* → cyclo[C(CHCH2)CHCHCHCH]* + H*", "rev-vdW-DF2": [-0.35, 0.35, 9.9, 10.3, 10.7], "r²SCAN+rVV10": [-0.42, 0.31, 10.3, 10.7, 11.0], "optB88-vdW": [-0.28, 0.47, 8.6, 9.3, 9.8], "RPBE": [-0.34, 0.44, 9.0, 9.6, 10.0], "bonds_at_the_saddle": "C–H 1.37 Å", "log10_prefactor": 13.4}, {"step": "cyclo[C(CHCH2)CHCHCHCH]* → cyclo[C(CHCH)CHCHCHCH]* + H*", "rev-vdW-DF2": [0.24, 0.75, 6.3, 7.5, 8.3], "r²SCAN+rVV10": [0.16, 0.74, 6.3, 7.5, 8.3], "optB88-vdW": [0.36, 0.85, 5.2, 6.5, 7.5], "RPBE": [0.54, 0.96, 4.0, 5.5, 6.6], "bonds_at_the_saddle": "C–H 1.64 Å", "log10_prefactor": 14.0}, {"step": "cyclo[C(CHCH)CHCHCHCH]* → cyclo[C(CHCH)CCHCHCH]* + H*", "rev-vdW-DF2": [-0.11, 0.56, 9.0, 9.8, 10.3], "r²SCAN+rVV10": [-0.25, 0.49, 9.7, 10.4, 10.8], "optB88-vdW": [0.03, 0.7, 7.4, 8.5, 9.2], "RPBE": [0.29, 0.95, 4.8, 6.3, 7.4], "bonds_at_the_saddle": "C–H 1.58 Å", "log10_prefactor": 14.7}, {"step": "chd* → cyclo[CH2CHCHCHCHCH]* + H*", "rev-vdW-DF2": [-0.32, 0.42, 9.5, 10.1, 10.5], "r²SCAN+rVV10": [-0.4, 0.4, 9.8, 10.3, 10.6], "optB88-vdW": [-0.24, 0.52, 8.5, 9.2, 9.7], "RPBE": [-0.09, 0.6, 7.6, 8.5, 9.1], "bonds_at_the_saddle": "C–H 1.46 Å", "log10_prefactor": 13.8}, {"step": "cyclo[C(CHCH)CCHCHCH]* → cyclo[C(CHC)CCHCHCH]* + H*", "rev-vdW-DF2": [-0.07, 0.6, 7.8, 8.8, 9.5], "r²SCAN+rVV10": [-0.16, 0.6, 7.9, 8.8, 9.5], "optB88-vdW": [-0.02, 0.67, 7.1, 8.2, 8.9], "RPBE": [-0.14, 0.54, 8.5, 9.3, 9.9], "bonds_at_the_saddle": "C–H 1.60 Å", "log10_prefactor": 14.0}, {"step": "cyclo[CH2CHCHCHCHCH]* → C6H6* + H*", "rev-vdW-DF2": [-0.6, 0.38, 10.1, 10.6, 11.0], "r²SCAN+rVV10": [-0.7, 0.34, 10.5, 10.9, 11.3], "optB88-vdW": [-0.55, 0.46, 9.2, 9.8, 10.3], "RPBE": [-0.49, 0.5, 8.7, 9.5, 10.1], "bonds_at_the_saddle": "C–H 1.44 Å", "log10_prefactor": 13.9}, {"step": "cyclo[C(CHC)CCHCHCH]* → cyclo[C(CHC)CCCHCH]* + H*", "rev-vdW-DF2": [0.11, 0.68, 7.3, 8.3, 9.1], "r²SCAN+rVV10": [0.11, 0.73, 6.8, 7.9, 8.7], "optB88-vdW": [0.16, 0.75, 6.5, 7.7, 8.5], "RPBE": [0.15, 0.73, 6.7, 7.9, 8.7], "bonds_at_the_saddle": "C–H 1.57 Å", "log10_prefactor": 14.3}, {"step": "C6H6* → cyclo[CCHCHCHCHCH]* + H*", "rev-vdW-DF2": [0.23, 0.89, 5.6, 7.0, 8.0], "r²SCAN+rVV10": [0.06, 0.78, 6.8, 7.9, 8.8], "optB88-vdW": [0.37, 1.05, 3.9, 5.6, 6.8], "RPBE": [0.63, 1.29, 1.4, 3.5, 5.0], "bonds_at_the_saddle": "C–H 1.58 Å", "log10_prefactor": 14.8}, {"step": "cyclo[C(CHC)CCCHCH]* → CCHCHC(C)CHC*", "rev-vdW-DF2": [-0.38, 0.5, 8.5, 9.3, 9.9], "r²SCAN+rVV10": [-0.46, 0.55, 8.0, 8.9, 9.5], "optB88-vdW": [-0.39, 0.56, 7.9, 8.8, 9.5], "RPBE": [-0.37, 0.55, 8.0, 8.9, 9.5], "bonds_at_the_saddle": "C–C 1.86 Å", "log10_prefactor": 13.7}, {"step": "CCHCHC(C)CHC* → CCHCHCC* + CHC*", "rev-vdW-DF2": [-0.45, 1.13, 2.1, 4.1, 5.5], "r²SCAN+rVV10": [-0.55, 1.18, 1.5, 3.6, 5.1], "optB88-vdW": [-0.35, 1.21, 1.1, 3.3, 4.8], "RPBE": [-0.42, 1.2, 1.3, 3.4, 4.9], "bonds_at_the_saddle": "C–C 2.04 Å", "log10_prefactor": 14.0}, {"step": "cyclo[CCHCHCHCHCH]* → cyclo[CCCHCHCHCH]* + H*", "rev-vdW-DF2": [0.13, 0.75, 6.4, 7.6, 8.4], "r²SCAN+rVV10": [0.21, 0.81, 5.8, 7.1, 8.0], "optB88-vdW": [0.15, 0.81, 5.8, 7.1, 8.0], "RPBE": [0.03, 0.79, 6.0, 7.3, 8.1], "bonds_at_the_saddle": "C–H 1.59 Å", "log10_prefactor": 14.2}, {"step": "cyclo[CCCHCHCHCH]* → cyclo[CCCCHCHCH]* + H*", "rev-vdW-DF2": [0.3, 0.93, 4.8, 6.3, 7.4], "r²SCAN+rVV10": [0.26, 0.91, 5.1, 6.6, 7.6], "optB88-vdW": [0.26, 1.0, 4.1, 5.7, 6.9], "RPBE": [0.07, 1.04, 3.7, 5.4, 6.6], "bonds_at_the_saddle": "C–H 1.70 Å", "log10_prefactor": 14.5}, {"step": "cyclo[CCCCHCHCH]* → CCHCHCHCC*", "rev-vdW-DF2": [-0.63, 0.52, 7.7, 8.6, 9.2], "r²SCAN+rVV10": [-0.79, 0.48, 8.1, 8.9, 9.5], "optB88-vdW": [-0.44, 0.64, 6.4, 7.5, 8.3], "RPBE": [-0.25, 0.76, 5.2, 6.5, 7.4], "bonds_at_the_saddle": "C–C 1.87 Å", "log10_prefactor": 13.2}, {"step": "CCHCHCHCC* → CCHCHCHC* + C*", "rev-vdW-DF2": [-0.65, 1.23, 0.7, 2.9, 4.5], "r²SCAN+rVV10": [-0.75, 1.29, 0.1, 2.5, 4.1], "optB88-vdW": [-0.59, 1.25, 0.5, 2.8, 4.4], "RPBE": [-0.55, 1.14, 1.6, 3.7, 5.2], "bonds_at_the_saddle": "C–C 1.97 Å", "log10_prefactor": 13.8}, {"step": "CHC* + C* → CCHC*", "rev-vdW-DF2": [0.89, 1.95, -7.6, -3.9, -1.4], "r²SCAN+rVV10": [1.07, 2.07, -8.8, -5.0, -2.3], "optB88-vdW": [0.8, 2.01, -8.2, -4.4, -1.8], "RPBE": [0.83, 1.99, -8.0, -4.3, -1.7], "bonds_at_the_saddle": "C–C 1.80 Å", "log10_prefactor": 13.2}, {"step": "2 H* → H2*, with no saddle by assumption", "times": "11/2", "note": "Many starts of H2* fell apart as they relaxed on the learned potential PET-MAD, so the simulation lets it split and rejoin with no saddle, beside any path that has one. DFT didn't test that.", "reaction_energy_eV": {"rev-vdW-DF2": 0.54, "r²SCAN+rVV10": 0.6, "optB88-vdW": 0.52, "RPBE": 0.48}}, {"step": "H2* → H2(g)", "times": "11/2", "rev-vdW-DF2": [0.59, 0.59, 8.3, 9.3, 10.0], "r²SCAN+rVV10": [0.75, 0.75, 6.5, 7.8, 8.7], "optB88-vdW": [0.52, 0.52, 9.0, 9.8, 10.4], "RPBE": [0.38, 0.38, 10.5, 11.1, 11.5], "log10_prefactor": 14.4}, {"step": "Rh* → Rh(s)", "reaction_energy_eV": {"rev-vdW-DF2": -0.4, "r²SCAN+rVV10": -0.39, "optB88-vdW": -0.38, "RPBE": -0.34}}]}, {"dose": "H2O", "sum": "CCHCHCHC* + CCHCHCC* + CCHC* + 26 H2O(g) → 13 CO2(g) + 29 H2(g)", "steps": [{"step": "CCHCHCHC* → CHCHC* + CHC*", "rev-vdW-DF2": [-0.08, 1.17, 1.4, 3.5, 5.0], "r²SCAN+rVV10": [-0.24, 1.15, 1.6, 3.7, 5.1], "optB88-vdW": [-0.01, 1.24, 0.7, 2.9, 4.4], "RPBE": [-0.09, 1.22, 0.9, 3.0, 4.6], "bonds_at_the_saddle": "C–C 2.01 Å", "log10_prefactor": 13.8}, {"step": "CCHCHCC* → CCHCHC* + C*", "rev-vdW-DF2": [-0.3, 1.31, -0.2, 2.2, 3.9], "r²SCAN+rVV10": [-0.46, 1.33, -0.4, 2.0, 3.7], "optB88-vdW": [-0.18, 1.4, -1.1, 1.4, 3.2], "RPBE": [-0.21, 1.4, -1.1, 1.4, 3.2], "bonds_at_the_saddle": "C–C 2.03 Å", "log10_prefactor": 13.7}, {"step": "CCHCHC* → CCHCC* + H*", "rev-vdW-DF2": [0.57, 1.16, 3.1, 5.0, 6.3], "r²SCAN+rVV10": [0.58, 1.22, 2.5, 4.5, 5.9], "optB88-vdW": [0.7, 1.3, 1.6, 3.7, 5.2], "RPBE": [0.71, 1.31, 1.5, 3.6, 5.2], "bonds_at_the_saddle": "C–H 1.64 Å", "log10_prefactor": 15.2}, {"step": "CCHCC* → CCHC* + C*", "rev-vdW-DF2": [-0.58, 0.91, 3.8, 5.4, 6.6], "r²SCAN+rVV10": [-0.74, 0.92, 3.6, 5.3, 6.5], "optB88-vdW": [-0.57, 0.94, 3.4, 5.2, 6.4], "RPBE": [-0.64, 0.88, 4.0, 5.7, 6.8], "bonds_at_the_saddle": "C–C 1.96 Å", "log10_prefactor": 13.4}, {"step": "CHCHC* → CCHC* + H*", "rev-vdW-DF2": [0.36, 0.97, 4.5, 6.1, 7.2], "r²SCAN+rVV10": [0.32, 0.97, 4.5, 6.1, 7.2], "optB88-vdW": [0.46, 1.09, 3.3, 5.1, 6.4], "RPBE": [0.5, 1.13, 2.9, 4.8, 6.1], "bonds_at_the_saddle": "C–H 1.56 Å", "log10_prefactor": 14.7}, {"step": "CCHC* → CHC* + C*", "times": "3", "rev-vdW-DF2": [-0.89, 1.06, 2.3, 4.2, 5.6], "r²SCAN+rVV10": [-1.07, 1.0, 3.0, 4.8, 6.0], "optB88-vdW": [-0.8, 1.21, 0.8, 2.9, 4.5], "RPBE": [-0.83, 1.16, 1.3, 3.4, 4.9], "bonds_at_the_saddle": "C–C 1.80 Å", "log10_prefactor": 13.6}, {"step": "H2O(g) → H2O*", "times": "26", "rev-vdW-DF2": [-0.65, 0.0, 5.3, 5.2, 5.2], "r²SCAN+rVV10": [-0.8, 0.0, 5.3, 5.2, 5.2], "optB88-vdW": [-0.65, 0.0, 5.3, 5.2, 5.2], "RPBE": [-0.23, 0.0, 5.3, 5.2, 5.2]}, {"step": "CHC* → C2* + H*", "times": "4", "rev-vdW-DF2": [0.39, 1.05, 3.4, 5.1, 6.4], "r²SCAN+rVV10": [0.32, 1.05, 3.4, 5.2, 6.4], "optB88-vdW": [0.44, 1.11, 2.7, 4.6, 5.9], "RPBE": [0.48, 1.13, 2.5, 4.5, 5.8], "bonds_at_the_saddle": "C–H 1.56 Å", "log10_prefactor": 14.4}, {"step": "C2* → 2 C*", "times": "4", "rev-vdW-DF2": [-0.57, 1.45, -1.9, 0.8, 2.6], "r²SCAN+rVV10": [-0.72, 1.53, -2.7, 0.1, 2.0], "optB88-vdW": [-0.42, 1.48, -2.2, 0.5, 2.3], "RPBE": [-0.5, 1.4, -1.4, 1.2, 2.9], "bonds_at_the_saddle": "C–C 1.93 Å", "log10_prefactor": 13.5}, {"step": "2 H* → H2*, with no saddle by assumption", "times": "29", "values": "as above"}, {"step": "H2* → H2(g)", "times": "29", "values": "as above"}, {"step": "CO2* → CO2(g)", "times": "13", "rev-vdW-DF2": [0.69, 0.69, 9.2, 10.5, 11.4], "r²SCAN+rVV10": [1.05, 1.05, 5.5, 7.4, 8.7], "optB88-vdW": [0.61, 0.61, 10.0, 11.2, 11.9], "RPBE": [-0.37, 0.0, 13.0, 13.1, 13.1], "log10_prefactor": 16.6}, {"step": "H2O* + O* → 2 OH*", "times": "26", "rev-vdW-DF2": [-0.6, 0.07, 11.5, 11.4, 11.3], "r²SCAN+rVV10": [-0.72, 0.03, 11.9, 11.8, 11.6], "optB88-vdW": [-0.62, 0.06, 11.6, 11.5, 11.4], "RPBE": [-0.54, 0.27, 9.4, 9.7, 9.9], "bonds_at_the_saddle": "O–H 1.30 Å, H–O 1.16 Å", "log10_prefactor": 12.0}, {"step": "OH* → H* + O*", "times": "52", "rev-vdW-DF2": [0.11, 0.94, 4.9, 6.4, 7.4], "r²SCAN+rVV10": [0.13, 0.99, 4.3, 5.8, 6.9], "optB88-vdW": [0.13, 1.01, 4.1, 5.7, 6.8], "RPBE": [0.14, 1.09, 3.3, 5.0, 6.2], "bonds_at_the_saddle": "O–H 1.46 Å", "log10_prefactor": 14.6}, {"step": "C* + O* → CO*", "times": "13", "rev-vdW-DF2": [-0.45, 1.25, -0.7, 1.6, 3.3], "r²SCAN+rVV10": [-0.34, 1.33, -1.5, 1.0, 2.7], "optB88-vdW": [-0.59, 1.19, 0.0, 2.2, 3.7], "RPBE": [-0.75, 1.32, -1.4, 1.0, 2.8], "bonds_at_the_saddle": "C–O 2.04 Å", "log10_prefactor": 12.7}, {"step": "CO* + O* → CO2*", "times": "13", "rev-vdW-DF2": [0.62, 1.23, -1.0, 1.3, 2.9], "r²SCAN+rVV10": [0.47, 1.14, -0.1, 2.0, 3.5], "optB88-vdW": [0.7, 1.29, -1.7, 0.7, 2.4], "RPBE": [1.05, 1.63, -5.2, -2.2, -0.1], "bonds_at_the_saddle": "C–O 1.89 Å", "log10_prefactor": 12.1}]}]}, "competing_reactions": {"fastest_steps_of_each_reactant_and_ligand": {"Rh(EtCp)(chd)*": [{"step": "Rh(EtCp)(chd)* → Rh(EtCp)* + chd*", "values": "as above"}, {"step": "Rh(EtCp)(chd)* → Rh(chd)* + (EtCp)*", "note": "Its top is the highest of several saddles.", "rev-vdW-DF2": [-1.62, 0.17, 11.6, 11.9, 12.1], "r²SCAN+rVV10": [-1.68, 0.18, 11.5, 11.8, 12.0], "optB88-vdW": [-1.65, 0.09, 12.5, 12.6, 12.7], "RPBE": [-1.93, 0.08, 12.6, 12.7, 12.8], "bonds_at_the_saddle": "Rh–C 2.35 Å", "log10_prefactor": 13.4}, {"step": "Rh(EtCp)(chd)* → Rh(cyclo[CH2CHCHCHCHCH])(EtCp)* + H*", "note": "In DFT further bonds parted beyond its top.", "rev-vdW-DF2": [-1.68, 0.55, 8.8, 9.6, 10.2], "r²SCAN+rVV10": [-1.86, 0.56, 8.7, 9.5, 10.1], "optB88-vdW": [-1.62, 0.63, 7.9, 8.8, 9.5], "RPBE": [-1.75, 0.62, 8.0, 8.9, 9.6], "bonds_at_the_saddle": "C–H 1.51 Å", "log10_prefactor": 14.4}, {"step": "Rh(EtCp)(chd)* → Rh(EtCp)(chd)(g)", "rev-vdW-DF2": [3.63, 3.63, -20.8, -13.9, -9.1], "r²SCAN+rVV10": [4.24, 4.24, -27.3, -19.2, -13.6], "optB88-vdW": [3.56, 3.56, -20.1, -13.3, -8.6], "RPBE": [0.45, 0.45, 13.0, 13.1, 13.1], "log10_prefactor": 18.0}], "H2O*": [{"step": "H2O* + O* → 2 OH*", "values": "as above"}, {"step": "H2O* → H2O(g)", "rev-vdW-DF2": [0.65, 0.65, 8.3, 9.4, 10.0], "r²SCAN+rVV10": [0.8, 0.8, 6.8, 8.1, 8.9], "optB88-vdW": [0.65, 0.65, 8.3, 9.3, 10.0], "RPBE": [0.23, 0.23, 12.8, 13.0, 13.1], "log10_prefactor": 15.1}, {"step": "H2O* → OH* + H*", "rev-vdW-DF2": [-0.49, 0.64, 7.2, 8.0, 8.6], "r²SCAN+rVV10": [-0.58, 0.65, 7.1, 8.0, 8.6], "optB88-vdW": [-0.49, 0.69, 6.6, 7.6, 8.2], "RPBE": [-0.4, 0.86, 4.8, 6.1, 6.9], "bonds_at_the_saddle": "O–H 1.38 Å", "log10_prefactor": 13.7}], "(EtCp)*": [{"step": "(EtCp)* → cyclo[C(CHCH3)CHCHCHCH]* + H*", "rev-vdW-DF2": [-0.36, 0.36, 10.0, 10.5, 10.8], "r²SCAN+rVV10": [-0.47, 0.31, 10.5, 10.9, 11.2], "optB88-vdW": [-0.31, 0.44, 9.1, 9.8, 10.2], "RPBE": [-0.02, 0.5, 8.5, 9.3, 9.8], "bonds_at_the_saddle": "C–H 1.42 Å", "log10_prefactor": 13.6}], "chd*": [{"step": "chd* → cyclo[CH2CHCHCHCHCH]* + H*", "values": "as above"}, {"step": "chd* → chd(g)", "rev-vdW-DF2": [2.94, 2.94, -13.0, -7.6, -3.9], "r²SCAN+rVV10": [3.33, 3.33, -17.1, -11.1, -6.8], "optB88-vdW": [2.88, 2.88, -12.4, -7.2, -3.5], "RPBE": [1.52, 1.52, 2.1, 4.8, 6.7], "log10_prefactor": 18.2}]}, "the_precursor_alone": {"about": "One dose and purge of the precursor on the clean face at 400 °C, in rev-vdW-DF2's simulation.", "gases_given_off_less_taken_up_per_nm2": {"H2(g)": 9.4, "Rh(EtCp)(chd)(g)": -1.9, "C6H6(g)": 0.62, "chd(g)": 0.16, "cyclo[C(CHCH3)CHCHCHCH](g)": 0.13}, "left_on_each_nm2": {"CCHCHCC*": 3.3, "C*": 0.63, "CCHCC*": 0.26, "CCHC*": 0.17, "C2*": 0.14}, "one_of_its_routes": "Rh(EtCp)(chd)(g) → Rh(s) + C6H6(g) + 7/5 CCHCHCC* + 41/10 H2(g)", "steps": [{"step": "Rh(EtCp)(chd)(g) → Rh(EtCp)(chd)*", "values": "as above"}, {"step": "Rh(EtCp)(chd)* → Rh(EtCp)* + chd*", "values": "as above"}, {"step": "Rh(EtCp)* → Rh(cyclo[C(CHCH3)CHCHCHCH])* + H*", "values": "as above"}, {"step": "Rh(cyclo[C(CHCH3)CHCHCHCH])* → Rh* + cyclo[C(CHCH3)CHCHCHCH]*", "values": "as above"}, {"step": "cyclo[C(CHCH3)CHCHCHCH]* → cyclo[C(CHCH2)CHCHCHCH]* + H*", "values": "as above"}, {"step": "cyclo[C(CHCH2)CHCHCHCH]* → cyclo[C(CHCH)CHCHCHCH]* + H*", "values": "as above"}, {"step": "cyclo[C(CHCH)CHCHCHCH]* → cyclo[C(CHCH)CCHCHCH]* + H*", "values": "as above"}, {"step": "chd* → cyclo[CH2CHCHCHCHCH]* + H*", "values": "as above"}, {"step": "cyclo[C(CHCH)CCHCHCH]* → cyclo[C(CHC)CCHCHCH]* + H*", "values": "as above"}, {"step": "cyclo[CH2CHCHCHCHCH]* → C6H6* + H*", "values": "as above"}, {"step": "cyclo[C(CHC)CCHCHCH]* → cyclo[C(CHC)CCCHCH]* + H*", "values": "as above"}, {"step": "cyclo[C(CHC)CCCHCH]* → CCHCHC(C)CHC*", "values": "as above"}, {"step": "CCHCHC(C)CHC* → CCHCHCC* + CHC*", "values": "as above"}, {"step": "C6H6* → C6H6(g)", "rev-vdW-DF2": [2.54, 2.54, -9.5, -4.9, -1.7], "r²SCAN+rVV10": [2.94, 2.94, -13.8, -8.4, -4.6], "optB88-vdW": [2.4, 2.4, -8.0, -3.7, -0.6], "RPBE": [0.98, 0.98, 7.2, 8.9, 10.1], "log10_prefactor": 17.5}, {"step": "CHC* → C2* + H*", "times": "3/5", "values": "as above"}, {"step": "C2* → 2 C*", "times": "3/5", "values": "as above"}, {"step": "CHC* + C* → CCHC*", "times": "2/5", "values": "as above"}, {"step": "CCHC* + C* → CCHCC*", "times": "2/5", "rev-vdW-DF2": [0.58, 1.49, -2.5, 0.2, 2.2], "r²SCAN+rVV10": [0.74, 1.67, -4.4, -1.3, 0.8], "optB88-vdW": [0.57, 1.51, -2.7, 0.1, 2.0], "RPBE": [0.64, 1.52, -2.8, 0.0, 2.0], "bonds_at_the_saddle": "C–C 1.96 Å", "log10_prefactor": 13.3}, {"step": "CCHCC* + H* → CCHCHC*", "times": "2/5", "rev-vdW-DF2": [-0.57, 0.58, 6.7, 7.8, 8.6], "r²SCAN+rVV10": [-0.58, 0.64, 6.1, 7.3, 8.2], "optB88-vdW": [-0.7, 0.6, 6.5, 7.7, 8.5], "RPBE": [-0.71, 0.6, 6.6, 7.7, 8.5], "bonds_at_the_saddle": "C–H 1.64 Å", "log10_prefactor": 13.0}, {"step": "CCHCHC* + C* → CCHCHCC*", "times": "2/5", "rev-vdW-DF2": [0.3, 1.61, -3.7, -0.7, 1.4], "r²SCAN+rVV10": [0.46, 1.79, -5.6, -2.3, 0.0], "optB88-vdW": [0.18, 1.58, -3.4, -0.5, 1.6], "RPBE": [0.21, 1.61, -3.7, -0.7, 1.4], "bonds_at_the_saddle": "C–C 2.03 Å", "log10_prefactor": 13.4}, {"step": "2 H* → H2*, with no saddle by assumption", "times": "41/10", "values": "as above"}, {"step": "H2* → H2(g)", "times": "41/10", "values": "as above"}, {"step": "Rh* → Rh(s)", "values": "as above"}]}, "by_thermodynamics": {"about": "Each reactant's most favourable overall reaction by itself or with the film, whatever its rate, among the calculated solids and this network's gases, by rev-vdW-DF2's free energy at 300 °C.", "Rh(EtCp)(chd)": {"reaction": "Rh(EtCp)(chd)(g) → Rh(s) + 35/4 C(s) + 17/4 CH4(g)", "electronic energy, and free energy at 200, 300 and 400 °C with each gas at 1 bar, in eV": {"rev-vdW-DF2": [-5.1, -7.24, -7.64, -8.02], "r²SCAN+rVV10": [-5.25, -7.4, -7.79, -8.17], "optB88-vdW": [-5.29, -7.44, -7.83, -8.21], "RPBE": [-4.25, -6.39, -6.79, -7.17]}, "agreement": "The functionals agree on the sign at 300 °C, where they differ by up to 1.04 eV, or 14% of its mean size."}, "H2O": "none"}, "decomposition_in_the_gas": {"method": "Single points in Gaussian bases in our DFT code, on PBE0-D3(BJ) structures, for the single steps that a search with the learned potential OrbMol-v2 found likeliest. Saddles have transition-state theory's rates, and bonds that break without one a ceiling, from rejoining at every collision. The rates are for 10 Pa of the vapour in 100 Pa of N2, and are forward ones alone, so less is lost where the products rejoin. Surfaces, chains and routes of several steps aren't counted, and can be far faster. Against 5 measured rates of silanes' and aluminium alkyls' eliminations at high pressure, the rates were off by a mean factor of 18.1 in ωB97M-V, 19.8 in PBE0-D3(BJ) and 86.0 in r²SCAN-D4. As free-energy barriers, in ωB97M-V, 8 differences between them of over 0.2 eV (0.68 on average) were 29% off, and 100% had the right sign. So ωB97M-V missed our pass mark (tenfold, with differences under 50% off and 85% right in sign). No transition metal's rate was checked, nor the slowing at low pressure. These rates aren't in the simulation.", "Rh(EtCp)(chd)": {"fastest_at_400_°C": "Rh(EtCp)(chd) → Rh(EtCp) + chd", "doubts": ["A cyclic diene can pass its hydrogens to the metal and on to another ligand, or lose them as H2, in several steps, which the total lacks.", "Some of these results are doubtful; see the notes after them."], "log10 of a ceiling on the calculated channels' forward rate per second at 200, 300 and 400 °C": {"ωB97M-V": [-13.1, -7.1, -2.9], "PBE0-D3(BJ)": [-15.3, -8.9, -4.4], "r²SCAN-D4": [-17.5, -10.7, -6.0], "ωB97M(2)": [-20.3, -13.0, -7.9], "CCSD(T)": [-18.8, -11.8, -6.9]}, "notes_on_the_results": {"doubts": ["The fastest channel, Rh(EtCp)(chd) → Rh(EtCp) + chd, needs a change of spin, so its real rate may be lower by many powers of ten.", "ωB97M-V's energy of Rh(EtCp)(chd) → Rh(EtCp) + chd is 52 kJ/mol below CCSD(T)'s 373 (both electronic), so the main value is unsure."]}}, "H2O": {"fastest_at_400_°C": "H2O → OH + H", "log10 of a ceiling on the calculated channels' forward rate per second at 200, 300 and 400 °C": {"ωB97M-V": [-45.4, -36.0, -29.4], "PBE0-D3(BJ)": [-44.1, -35.0, -28.5], "r²SCAN-D4": [-44.1, -34.9, -28.5], "ωB97M(2)": [-45.7, -36.3, -29.6], "CCSD(T)": [-45.7, -36.3, -29.6]}}}}, "simulated_growth": {"about": "Simulated every 25 °C. Growth is the metal's atoms a nm² in the last cycle, and counts from 0.15. It's unlimited, as in chemical vapour deposition, if it's over 30 or if a dose of the precursor by itself still deposits over a quarter as much after 200 to 1,900 s of it, on the shared steps, which lack any traps or routes that this cycle's add. That deposit may then still be changing, by tenfold or more. What one reactant deposits otherwise is named at about that share, and etching is a net loss of the metal. Such rates assume an endless supply of gas. Self-limited growth needn't be saturated, since the cycle may clear the residues that stop a reactant by itself. A window is where growth is self-limited, the metal's share of the deposit is within 9 at.% of the film's, the precursor doesn't go on depositing with its residues, and no foreign solid is named. One is named only if it's favoured at the end of every dose (in unlimited growth, of the precursor's), among the elements and the incomplete set of compounds, nearly all binary, that were calculated. The face also has to hold over one atom a nm² of each of its foreign elements, even if only in whole ligands, so a solid may be favoured within a window too. Of several, the one that gains most for each of its atoms is named, though another may be more stable. Where the cycles swing, and no solid passes that test in all of them, one that passes it in over half of them is named. Wherever growth passed those tests as self-limited, up to five cycles were also run with the precursor's dose 100 times as long, and likewise with that of any co-reactant with Al or Zn. The precursor's part of a deposit is its metal, and that co-reactant's is all the rest. Unless that part was then under 4.5 atoms a nm², or under 7.5 times the usual growth, whole runs followed with the dose 10 and 100 times as long, and one that swings gives its mean. A rise from one length to the next is steep if each usual dose's length adds over 0.15 atoms a nm², and over a quarter of the usual growth. Growth doesn't count as self-limited where that part passes 45 atoms a nm² (80 for the precursor on a metal, with a co-reactant of Si or B, or with one of Al or Zn where the precursor alone deposits under 0.15) with or after a steep rise, even if it then levels off. Where the hundredfold dose gave under 45, but over 13.5 and over 22.5 times the usual growth, a dose 1,000 times as long was run too, which counts only if its own rise is steep. All those runs start from the clean face, which a longer dose can poison sooner, so a rise can be missed. The amounts are given up to 400 °C, and not for the further runs. All four functionals put every checked deposition from a halide, a carbonyl or RuO4 too far uphill, by about half of its enthalpy's mean size, so a lack of growth, or etching, may be false even where they agree.", "doubt": "At 175 and 450 to 650 °C in RPBE the deposit rises in step with the precursor's dose, though the precursor alone deposits almost nothing. That run has only the shared steps, and may crowd the precursor's own O, N or Si differently, so either result may be false. In the model all sites are alike, and each fragment and top has the best place that was found, so on this face every site can act as the step's edge, and the terraces have no paths of their own. As the precursor lands, a ligand already lets go of much of its hold on the metal, so its binding includes that, and its first barriers aren't those of the whole molecule. Whether a search finds such a form is partly chance, and can make similar precursors' binding differ by over 2 eV. The precursor's carbon has no sink in the model's main runs, so any that stays shuts the face, and limits the growth by assumption. A lack of deposition by the precursor alone, or a window's upper end, is therefore no sign that it's stable. In the other limit, if its carbon can also become graphite with no barrier, which may be too easy, the precursor alone first goes on depositing at 275 °C in rev-vdW-DF2. Only bare C atoms and chains become graphite, so any other fragments can jam the face, and delay that by over 100 K. Growth counts as self-limited at 150 °C in RPBE, though it's unlimited at a lower temperature. Only thresholds tell the two apart, so it may still rise in step with the dose. Whether rev-vdW-DF2 has a window rests on which adsorbates are assumed to crowd each other.", "rev-vdW-DF2": {"outcomes": {"50 to 175 °C": "no growth of Rh, with solid C favoured", "200 °C": "no growth of Rh", "225 to 650 °C": "self-limited growth"}, "°C": [100, 150, 200, 250, 300, 350, 400], "Rh in a cycle": [0, 0, 0, 1.7, 1.8, 1.8, 2.1], "Rh from the precursor alone, with no sink for its carbon": [0, 0, 0, 0, 0, 0, 0], "Rh from the precursor alone, if its residues can form solids, and its carbon graphite, with no barrier": [0, 0, 0, 0.0068, 2.9, 3.6, 8.0], "C left in broken ligands by its first dose": [20, 20, 20, 19, 18, 18, 19], "at_200_°C_where_the_cycles_give_no_growth": {"left_on_each_nm2": {"O*": 7.2, "CCHCHCC*": 3.8, "CCHC*": 0.13, "CCHCHCHC*": 0.069}, "most_limiting_step": "CCHCHCC* → CCHCHC* + C*, in the dose and purge of H2O. Its barrier on the bare face is 1.31 eV. Made ten times faster both ways, it raises the growth a few cycles later from 0.00026 to 0.0016, the most of 26 tried that pile up no residue. Over the last 20 of 200 more cycles the mean growth is 0.0016 with that haste, and 0.00025 without."}}, "r²SCAN+rVV10": {"outcomes": {"50 °C": "no growth of Rh", "75 to 200 °C": "no growth of Rh, with solid C favoured", "225 °C": "no growth of Rh", "250 to 650 °C": "self-limited growth"}, "°C": [100, 150, 200, 250, 300, 350, 400], "Rh in a cycle": [0, 0, 0, 0.47, 1.9, 1.8, 2.0], "Rh from the precursor alone, with no sink for its carbon": [0, 0, 0, 0, 0, 0, 0], "Rh from the precursor alone, if its residues can form solids, and its carbon graphite, with no barrier": [0, 0, 0.0069, 0, 3.1, 3.1, 4.5], "C left in broken ligands by its first dose": [20, 20, 20, 20, 20, 19, 19], "at_225_°C_where_the_cycles_give_no_growth": {"left_on_each_nm2": {"O*": 11, "CCHCHCC*": 3.7, "CCHC*": 0.23, "CCHCHCHC*": 0.14}, "most_limiting_step": "CCHCHCC* → CCHCHC* + C*, in the dose and purge of H2O. Its barrier on the bare face is 1.33 eV. Made ten times faster both ways, it raises the growth a few cycles later from 0.00025 to 0.0015, the most of 24 tried that pile up no residue. Over the last 20 of 200 more cycles the mean growth is 0.0017 with that haste, and 0.00021 without."}}, "optB88-vdW": {"outcomes": {"50 to 200 °C": "no growth of Rh, with solid C favoured", "225 °C": "no growth of Rh", "250 to 650 °C": "self-limited growth"}, "°C": [100, 150, 200, 250, 300, 350, 400], "Rh in a cycle": [0, 0, 0, 2.2, 2.2, 2.0, 4.0], "Rh from the precursor alone, with no sink for its carbon": [0, 0, 0, 0, 0, 0, 0], "Rh from the precursor alone, if its residues can form solids, and its carbon graphite, with no barrier": [0, 0, 0.015, 0.0076, 4.2, 5.7, 13], "earlier_cycles_that_did_grow_where_the_last_doesn't,_if_ten_or_more": {"225 °C": 15}, "C left in broken ligands by its first dose": [20, 20, 20, 20, 19, 19, 19], "at_225_°C_where_the_cycles_give_no_growth": {"left_on_each_nm2": {"O*": 9.8, "CCHCHCC*": 3.6, "CCHC*": 0.38, "CCHCHCHC*": 0.069}, "most_limiting_step": "Rh(EtCp)(chd)* → Rh(cyclo[CH2CHCHCHCHCH])(EtCp)* + H*, in the dose and purge of Rh(EtCp)(chd). Its barrier on the bare face is 0.63 eV. Made ten times faster both ways, it raises the growth a few cycles later from 0.0031 to 0.011, the most of 30 tried that pile up no residue. Over the last 20 of 200 more cycles the mean growth is 0.011 with that haste, and 0.0031 without."}}, "RPBE": {"outcomes": {"50 °C": "unlimited growth", "75 °C": "unlimited growth, with solid C favoured", "100 to 125 °C": "no growth of Rh, with solid C favoured", "150 °C": "self-limited growth, with solid C favoured", "175 °C": "growth, with solid C favoured; the deposit rises steeply with a longer dose of Rh(EtCp)(chd), to several layers", "200 to 375 °C": "unlimited growth, with solid C favoured", "400 to 650 °C": "growth; the deposit rises steeply with a longer dose of Rh(EtCp)(chd), to several layers"}, "°C": [100, 150, 200, 250, 300, 350, 400], "Rh in a cycle": [0, 0.17, 1.2, 1.8, 2.2, 1.7, 1.7], "Rh from the precursor alone, with no sink for its carbon": [0.024, 0, 1.2, 0.98, 0.9, 0.81, 0.31], "Rh from the precursor alone, if its residues can form solids, and its carbon graphite, with no barrier": [2.1, 0.3, 0.85, 3.4, 7.5, 4.8, 3.2], "atoms a nm² in a cycle with longer doses of Rh(EtCp)(chd)": {"175 °C": {"times as long": [1, 10, 100], "Rh": [1.3, 13, 130]}, "400 °C": {"times as long": [1, 10, 100], "Rh": [1.7, 9.4, 85]}}, "still_changing_in_the_last_cycle": "150 °C", "earlier_cycles_that_did_grow_where_the_last_doesn't,_if_ten_or_more": {"100 °C": 37}, "C left in broken ligands by its first dose": [13, 14, 12, 11, 8.2, 5.0, 4.7]}, "rev-vdW-DF2, if every adsorbate crowds every other": {"50 to 500 °C": "no growth of Rh, with solid C favoured", "525 to 600 °C": "self-limited growth, with solid C favoured", "625 to 650 °C": "self-limited growth"}}, "one_simulated_cycle": {"about": "Cycle 4 of rev-vdW-DF2's simulation at 325 °C, on each nm². Only the largest amounts are given.", "doses": [{"dose": "Rh(EtCp)(chd)", "gases_given_off_less_taken_up": {"H2O(g)": 5.9, "H2(g)": 3.1, "Rh(EtCp)(chd)(g)": -1.7, "CO(g)": 0.91, "C6H6(g)": 0.51, "chd(g)": 0.044}, "left_after_its_purge": {"CCHCHCC*": 1.8, "CCHCHCHC*": 1.4, "C2*": 0.9, "CCHC*": 0.19}}, {"dose": "H2O", "gases_given_off_less_taken_up": {"H2(g)": 47, "H2O(g)": -43, "CO2(g)": 18, "CO(g)": 0.1}, "left_after_its_purge": {"O*": 6.8}}]}, "simulated_window_up_to_400_°C": {"rev-vdW-DF2": "225 to 400 °C", "r²SCAN+rVV10": "250 to 400 °C", "optB88-vdW": "250 to 400 °C", "RPBE": "none", "agreement": "The functionals disagree on whether there is one.", "rev-vdW-DF2, if every adsorbate crowds every other": "none", "what the precursor's own deposition leaves of each window if its carbon can also become graphite with no barrier": {"rev-vdW-DF2": "225 to 250 °C", "r²SCAN+rVV10": "250 to 275 °C", "optB88-vdW": "250 °C"}, "caveat": "Within rev-vdW-DF2's window, a long dose of the precursor by itself favours solid C. It might go on decomposing on that solid, which the model can't show, so a real window may end far lower.", "solids_within_a_cycle": "At 325 °C rev-vdW-DF2 favours solid C after Rh(EtCp)(chd), by 0.74 eV an atom. The model keeps such atoms on top, for another dose to remove, so a real film may be less pure, or that solid.", "self-limited growth, without the window's other conditions": {"rev-vdW-DF2": "225 to 400 °C", "r²SCAN+rVV10": "250 to 400 °C", "optB88-vdW": "250 to 400 °C", "RPBE": "150 °C"}}}